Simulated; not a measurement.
{"formula": "ZnTi4N2S", "space_group": "P-6m2", "property": "relaxed structure and formation energy", "method": {"name": "r²SCAN", "program": "dft", "known_error": "On compounds other than oxides and halides in our tests, it missed measured formation enthalpies by 0.06 eV per atom and volumes by 1.6% on average. Its competing phases and elements may have used any of our builds. Put on one zero, their energies agreed within 0.13 meV per atom in nine of ten, but about one magnetic run in fifty ended in another state."}, "notes": ["A learned potential took the relaxation's first steps, and DFT finished it. No distortion of lower symmetry was looked for, except any that an order of spins or orbitals brings, so the crystal may be unstable against one.", "The hull is built from a list of measured and predicted phases of these elements, in the same method. Most of those were relaxed by a learned potential and then loosely by DFT, which in a few left the potential's cell as it was.", "In our tests the cohesive energies of 22 transition metals missed by 0.4 eV per atom on average, and a compound carries its elements' errors in proportion.", "The states at the Fermi level are averaged over about 0.1 eV.", "A label such as Ti1 counts that element's sites, in the structure's order.", "Our list of phases has no other structure of this formula, so none was compared."], "values": {"formation_energy_eV_per_atom": -1.44, "energy_above_hull_meV_per_atom": 58, "cohesive_energy_eV_per_atom": 5.53, "band_gap_eV": 0.0, "states_at_fermi_level_per_eV_per_atom": 0.48, "unenhanced_sommerfeld_coefficient_mJ_per_K2_per_mol_of_atoms": 1.14, "density_g_per_cm3": 5.24, "volume_Å3_per_atom": 12.56, "magnetic_order": "none", "dimensions_of_bonding": 3, "is_polar": false, "nearest_neighbours_Å": {"Ti–N": 2.07, "Ti–S": 2.46, "Zn–Ti": 2.81}, "neighbours": {"Zn": "6 Ti at 2.81 Å and 6 Zn at 3.09 Å [anticuboctahedron]", "Ti1": "3 N at 2.13 Å, 3 S at 2.46 Å and 10 Ti (3 at 2.84, 6 at 3.09 and 1 at 3.39 Å) [TiN₃S₃ octahedron, angles 78 to 94°]", "Ti2": "3 N at 2.07 Å, 3 Zn at 2.81 Å and 9 Ti (3 at 2.84 and 6 at 3.09 Å)", "N": "6 Ti (3 at 2.07 and 3 at 2.13 Å)", "S": "6 Ti at 2.46 Å"}, "lowest_mixture_of_other_formulas": [{"formula": "Ti6N5", "space_group": "C2/m", "share_of_atoms": 0.458, "formation_energy_eV_per_atom": -1.854, "structure_is_from": "Alexandria"}, {"formula": "Ti3Zn3N", "space_group": "Fd-3m", "share_of_atoms": 0.292, "formation_energy_eV_per_atom": -0.807, "structure_is_from": "the Materials Project"}, {"formula": "TiS", "space_group": "P-6m2", "share_of_atoms": 0.25, "formation_energy_eV_per_atom": -1.651, "structure_is_from": "the Materials Project"}], "energy_above_that_mixture_meV_per_atom": 58}, "structure": {"cell": {"a": 3.092, "c": 12.139}, "sites": [["Zn", "1a", 0, 0, 0], ["Ti", "2g", 0, 0, 0.3603], ["Ti", "2h", "1/3", "2/3", 0.1786], ["N", "2i", "2/3", "1/3", 0.2653], ["S", "1d", "1/3", "2/3", 0.5]], "relaxed_in": "r²SCAN", "before_relaxation": {"source": "a calculated one from the Open Quantum Materials Database", "space_group": "P-6m2", "cell": {"a": 3.097, "c": 12.173}, "sites": [["Zn", "1a", 0, 0, 0], ["Ti", "2g", 0, 0, 0.3604], ["Ti", "2h", "1/3", "2/3", 0.1786], ["N", "2i", "2/3", "1/3", 0.2648], ["S", "1d", "1/3", "2/3", 0.5]]}}, "notes_on_the_results": {"notes": ["Through its 3 N and 3 S, Ti1 shares a face with 1 Ti, edges with 9 Ti, and corners with 9 Ti (Ti–N/S–Ti 137 to 178°). Through its 3 N, Ti2 shares edges with 3 Ti, and corners with 9 Ti (Ti–N–Ti 97 to 178°). That count leaves out Zn.", "The formation energy is relative to hcp Zn, ω-Ti (lower in r²SCAN than its usual form), N₂ molecules and orthorhombic S₈.", "No lower state came from starting with parallel or opposed spins."]}, "run_times": {"relaxation_and_ground_state": ["The learned potential PET-MAD, first guess at the structure, which DFT may not use (8 atoms): 9 s on 4 vCPUs (Intel Xeon).", "r²SCAN single point, 12 runs: from 8 s (8 atoms, 363 k-points, light settings) to 33 s (16 atoms, 242 k-points, spin-polarised, light settings) on 4 vCPUs (AMD EPYC), summing to 2.9 min.", "r²SCAN single point (16 atoms, 216 k-points, spin-polarised, light settings): 11 s on 16 vCPUs (AMD EPYC).", "r²SCAN relaxation (8 atoms, 432 k-points, 7 steps): 18 s on 4 vCPUs (AMD EPYC).", "r²SCAN single point with band energies (8 atoms, 676 k-points, bands at 204 k-points): 23 s on 4 vCPUs (AMD EPYC).", "Together these used 18 vCPU-minutes."]}}